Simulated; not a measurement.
{"formula": "PbSeO3", "space_group": "P2_1/m", "property": "barrier to an ion's migration", "of": {"ion": "Pb", "charge": 2, "mechanism": "vacancy", "path": "the easiest"}, "method": {"name": "r²SCAN in a supercell, on paths from nudged elastic bands in the learned potential PET-MAD", "program": "The DFT code, with UPET 0.3.1 and ASE 3.30 for the paths", "known_error": "For doubly charged ions in crystals without moments we have compared only four barriers with measurements, which plain r²SCAN missed by 0.1 to 0.3 eV, three of them too low."}, "notes": ["The barrier is the least energy, above the lowest form of one isolated vacancy, at which the hops that were found join into an endless path. The energy to make the vacancy, its binding to other defects, and zero-point motion are left out.", "The supercell has 60 atoms and repeats every 10.6 Å, with the crystal's lattice held. The vacancy is made by removing Pb²⁺, against a uniform background charge, so no polaron goes with it.", "The potential's own figures come from structures that the learned potential PET-MAD relaxed and DFT didn't. The potential was trained on r²SCAN, and has no notion of charge.", "The search follows a limited number of forms and hops, and can miss a lower path.", "Fixed settings of the search for hops, unless a run says otherwise: BFGS relaxes the defect's forms to 0.015 eV/Å or for 150 steps, whichever comes first. Each hop is first relaxed halfway along, in up to 5 of the roomiest ways past the atoms in between. Only hops that may bear on a barrier, and a few more, get a band, by one of those ways. Another way gets one only if its middle lies below that band's top, so a lower way can be missed. A band starts with 5 to 9 images between its ends, and has springs of 1 eV/Å² and the improved tangent. FIRE moves it to 0.3 eV/Å or for 25 steps, and then, with its top image climbing and looser limits for the others, to 0.04 eV/Å or for 80 steps. A band that passes a resting place is split there. A top image that hasn't settled is then moved on its own, by BFGS. A hop is given up if its ends relax to other places, if over 0.12 eV/Å is left on its top image, or if an atom jumps over 2.2 Å between images. In a larger cell BFGS relaxes each form and saddle to 0.01 eV/Å or for 110 steps, with a saddle kept from moving along its unstable mode, or along its band if none is found. It counts as lost there if its fastest atom's distance to one of its 4 nearest neighbours changes by over 0.3 Å. Any band still running 120 minutes into the search is stopped, and so is any relaxation at 180 minutes.", "Fixed settings of the denser bands in PET-MAD: up to 12 hops that still have no saddle, and may decide the easiest path or the barrier that was asked for, get such bands from two starts, and keep the lower. Those have 7 to 35 images between their ends, whatever number the run has set, and springs of 5 eV/Å². FIRE moves them whole for up to 250 steps, and only then do their top images climb, by BFGS. They are given up 220 minutes into the search, and in this potential the search's other two limits on time are 180 minutes longer than usual.", "Fixed settings of DFT's correction of a hop: it takes up to 10 quasi-Newton steps, which start from the potential's force constants and move no atom over 0.2 Å. They end once the next is predicted to change the energy by under 0.02 eV, or 0.06 after the last that is allowed, and that change is added. A saddle whose first forces reach 0.15 eV/Å (rms) is also tested by a step off it, if any step is left.", "The values leave out spin–orbit coupling.", "The remaining notes are on the crystal's structure and ground state.", "The gap in r²SCAN is typically 20 to 30% too narrow, by our tests.", "With spin–orbit coupling a gap in r²SCAN is usually too narrow, so it needn't be nearer the real one than the gap without."], "caution": "Some of these results are doubtful; see the notes after them.", "structure": {"cell": {"a": 4.568, "b": 5.537, "c": 6.593, "beta": 106.62}, "sites": [["Pb", "2e", 0.1304, 0.25, 0.3019], ["Se", "2e", 0.4096, 0.25, 0.8393], ["O", "2e", 0.7917, 0.25, 0.8798], ["O", "4f", 0.2941, 0.0148, 0.6657]], "relaxed_in": "r²SCAN", "starting_structure": "a measured one from the Crystallography Open Database"}, "values": {"barrier_eV": 1.32, "path_crosses_the_crystal": "along b", "hops_calculated_in_DFT": [{"between": "two Pb sites", "length_Å": 4.21, "saddle_above_the_lowest_form_eV": 1.32}], "neighbours_of_the_moving_ion": {"at_the_limiting_saddle": "4 O at 2.41 to 2.53 Å, 2 more O at 2.87 Å and 3 Se at 3.15 to 3.50 Å", "nearest_other_atom_there": "O at 3.21 Å", "nearest_O_when_it_is_on_its_lattice_site": "5 at 2.49 to 2.77 Å"}, "by_the_learned_potential_alone": {"barrier_without_size_correction_eV": 1.14, "energies_along_the_limiting_hop_without_size_correction_eV": [0.0, 0.22, 0.53, 0.85, 1.02, 1.13, 1.14, 0.81, 0.3, 0.11, 0.0], "limiting_hop_bows_by_Å": 0.7}}, "ground_state": {"method": "r²SCAN", "program": "dft", "energy_above_hull_meV_per_atom": 0, "magnetic_order": "none"}, "notes_on_the_results": {"notes": ["The barrier isn't corrected for the strain between the defect and its periodic copies, which is often worth 0.1 eV. The potential's correction, from a cell of 240 atoms (16.8 Å), wasn't applied, since not every form and saddle could be followed into that cell. By a sum over point charges, the charge's interaction with its copies makes the barrier too high by about 1.1 eV divided by the static permittivity, which wasn't calculated.", "On the potential's vacancy and saddle, r²SCAN found forces of 0.19 eV/Å (rms). Relaxing them in r²SCAN moved atoms by up to 0.10 Å. That took 1 step for the vacancy and 1 step for the saddle.", "Of 5 candidate hops, the potential has a finished band for each. With no correction for the cell's size, it has the limiting hop's top at 1.14 eV. The lowest hops that this calculation left to the potential are one of 4.57 Å, with its top at 1.37 eV; one of 4.57 Å along a, at 1.77 eV; one of 5.54 Å along b, at 2.17 eV.", "By the potential alone, on structures that it relaxed and with its size corrections, joining hops into one network in the ab plane takes 0.22 eV more than its own easiest path. That path's saddle has no such correction, and can be 0.2 eV off, or more if it was lost in the larger cell by sliding towards a lower way.", "Joining hops into one network in all three directions takes 2.59 eV, by a calculation that rests partly on structures which only the potential relaxed.", "In the supercell the potential has 1.14 eV for the saddle that limits its own easiest path, and on the same structures, with no atom moved, a second potential, PET-OMat, has 1.21 eV."]}, "run_times": {"this_property": ["The learned potential PET-MAD, relaxations and nudged elastic bands for a vacancy's hops, then single points of the smaller cell in PET-OMat (59 atoms, at least 5 paths, minima and saddles relaxed again with 239 atoms): 18 min on 16 vCPUs (AMD EPYC).", "The learned potential PET-MAD, finite-difference Hessian to precondition DFT's steps, 2 runs (59 atoms): 43 to 44 s each on 4 vCPUs (AMD EPYC).", "r²SCAN single point, 5 runs (59 atoms, 1 k-point, charged cell): 12 to 13 s each on 4 vCPUs (AMD EPYC), summing to 61 s.", "Together these used 5.0 vCPU-hours."]}}